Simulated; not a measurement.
{"defect": "C in place of Si", "place": "2.7 Å into the amorphous SiO₂ from interface 1, 4H-SiC(1-100) under SiO₂", "stack": "SiO₂ on 4H-SiC(1-100)", "series": ["C on the Si site of amorphous SiO₂ in a stack of SiO₂ on 4H-SiC(1-100), by its depth at interface 1, 4H-SiC(1-100) under SiO₂"], "model": "The clean cell has 265 atoms and is 12.3 × 10.1 Å in the plane. It repeats 13 Å of 4H-SiC and 12 Å of amorphous SiO₂, with no vacuum. In the plane the 4H-SiC has r²SCAN's lattice constant (a = 3.078 Å). The film is one small, fully bonded network of about 2.2 g/cm³, which stands in for the glass. Interface 1 has seven Si–O, four C–Si and three C–O bonds to the film. Interface 2 has seven Si–O, five C–Si and two C–O bonds to the film. The cell is one of 48 networks that were annealed by switching bonds under a model of springs, with four H atoms on chosen sorts of site. The learned potential PET-MAD relaxed the lowest, and r²SCAN chose among eight for a low energy, a clean gap, a small field in the channel and a usual density. The cell was aged until 47 anneals and pushes with PET-MAD proposed nothing that r²SCAN put 0.01 eV lower. r²SCAN then relaxed its atoms and its period. A real interface has many local structures, and this is only one.", "method": "Plane-wave PAW DFT in our DFT code, with waves that fade out about a cutoff of 510 eV and end at 561, the one k-point (¼, ¼, ¼) and 0.01 eV of Gaussian smearing. The meta-GGA r²SCAN and the screened hybrid HSE06 each relaxed all the atoms, at a fixed lattice. The learned potential PET-MAD, which knows no charge, relaxed 92 starts near this site and proposed 21 forms. Rough neutral single points, and then the relaxed states' orbitals, suggested which charges could be stable with the Fermi level between about -1.6 and 4.7 eV on HSE06's scale below. No charge past ±4 was tried, nor past ±2 in a cell that differs from the clean one only by an O atom or an added H. r²SCAN relaxed the likeliest forms, and some that were built by rule, with the charge +4, +3, +2, +1, 0, −1 or −2. In each charge that it held, it also relaxed any new form among the lowest two that another learned potential found from those forms and 32 or more distortions. That search had two rounds, whose starts and forms are counted together, repeats included. The second had more and other distortions, and handed up to twice as many forms to r²SCAN. HSE06 relaxed the lowest of them and further starts, with the charge 0, −1 or −2. Each charge's lowest state was then solved again, in every functional, with a free spin and a search for lower electronic states. A charge counts only if it stays at the defect. Its periodic images are removed by this study's own solution of Komsa and Pasquarello's model, with a Gaussian charge and a fitted dipole between layers of calculated permittivity, lined up at the far atoms. As a check, HSE06 relaxed each state again in a cell of twice the area, without that search. A layer's band edges are calculated apart, in the same functional on a k-mesh, and lined up by the potential at its inner atoms. They are the bulk material's, and lack a thin layer's confinement, though a monolayer's are those of the lone sheet. A crystal's have r²SCAN's shift from spin–orbit coupling, which nothing else has, and a glass's lie in the tails of its bands. No energy has vibrations or temperature.", "known_errors": "Against 10 measured levels of dangling bonds at Si and SiC under SiO₂, HSE06 was 0.58 eV off on average (28% of the gap). That failed our check, as it did no better between like cases than predicting no change. On Si its +1/0 levels were on average 0.31 eV too low (28%), and its 0/−1 levels 0.13 eV too high (12%). On SiC those of a C adatom over a second-layer C, which may not be the measured centre, were 2.01 eV too high (62%). On the hollow site, which was tried afterwards, its +1/0 level was 0.43 eV too low (13%), and its 0/−1 level 0.92 eV too high (28%). Against 46 measured levels of main-group defects in bulk crystals, placed in the middle of such stacks' channels, HSE06 gave a value for 43, and was 0.13 eV off on average (7% of the gap). That missed our marks, but beat predicting no change between like cases. Against 24 measured levels of transition metals placed likewise, HSE06 was 0.18 eV off on average (13% of the gap). That passed our check. Against 9 measured levels in insulators, which are less surely assigned, HSE06 gave a value for 7, and was 0.54 eV off on average (8% of the insulator's calculated gap), mostly too low. That missed our marks, but beat predicting no change between like cases. Against 36 measured valence offsets at insulators, HSE06 was 0.73 eV off on average (36% of their size), mostly too low. That missed our marks, but beat predicting no change between like cases. HSE06's isotropic hyperfine couplings were a median of 22% from 9 measured ones. That missed our marks, but beat predicting no change between like cases. A 4×4 k-mesh moved r²SCAN's formation energies of seven defects by up to 0.03 eV (about 1%) in a stack on Si that is 12 Å wide, and a Si vacancy's by 0.18 eV (about 5%) in one of 11 Å. The search for forms had one round unless the method says two, and it can miss a lower one, above all in a glass. After one round, a harder search put some charge over 0.1 eV lower in r²SCAN in 18 of 70 random defects, by 0.55 eV on average (19% of those formation energies) and up to 1.3. After two, a third round did so in 8 of 50 others, by 0.47 eV on average (23% of those formation energies) and up to 1.0. A state with fewer than two unpaired electrons had our DFT code's light search for lower electronic states, and its standard one lowered none of 180 such states. In 139 defects, VASP's r²SCAN levels on the same structures differed by 0.02 eV on average (0.8% of the first layer's HSE06 gap).", "notes": ["The defect may have further levels in its own layer's wider gap, since a charge whose orbital lies in the bands of 4H-SiC can't be kept on it here.", "At a level outside the gap of 4H-SiC, one of the two charges would in time give its carrier to those bands. It stays at the defect here, since this thin cell's gap is wider or its own atoms hold it."], "conventions": "Edges, levels and orbitals count from each functional's own valence edge of 4H-SiC, where that layer comes nearest to the defect. A formation energy has the Fermi level there, and exchanges atoms with graphite and Si. A solid element has its r²SCAN structure, a dense k-mesh, and no spin unless it's Cr, Mn, Fe, Co or Ni. Atoms keep their numbers in the clean stack. The near atoms' places count from the defect's centre, with z across the layers. Each is at its periodic image nearest that, so a bond may cross the cell's edge. An IAO charge is an atom's charge in our DFT code's intrinsic atomic orbitals. A distortion includes any shift of whole layers against each other, which so small a cell can exaggerate.", "the_site_in_the_clean_stack_in_HSE06": {"atoms": [{"atom": "Si172", "bonds_angstrom": ["O 1.612", "O 1.624", "O 1.628", "O 1.629"], "bond_angles_degrees": [105.7, 106.4, 107.8, 111.1, 112.2, 113.6], "iao_charge": 1.83}]}, "band_edges_eV": {"HSE06": {"4H-SiC": {"valence": 0.0, "conduction": 3.13}, "amorphous SiO₂": {"valence": -2.22, "conduction": 5.25}}, "HISS": {"4H-SiC": {"valence": 0.0, "conduction": 3.67}, "amorphous SiO₂": {"valence": -2.55, "conduction": 5.99}}, "TASK": {"4H-SiC": {"valence": 0.0, "conduction": 2.96}, "amorphous SiO₂": {"valence": -2.03, "conduction": 6.47}}, "r²SCAN": {"4H-SiC": {"valence": 0.0, "conduction": 2.6}, "amorphous SiO₂": {"valence": -1.8, "conduction": 4.56}}, "G₀W₀ from HSE06, in the bulk crystal, on HSE06's scale, with no like correction to the defect's levels": {"known_error": "G₀W₀'s edges aren't shown to be better than the hybrids'. It has no vertex terms or vibrations, its gap of Si is 1.41 eV, or 26% over the 1.12 measured at room temperature, and a start from r²SCAN made seven crystals' gaps 6 to 15% narrower.", "4H-SiC": {"valence": -0.68, "conduction": 3.01}}}, "lowest held charges as the Fermi level rises through the gap of 4H-SiC": {"HSE06": ["0"], "HISS": ["0"], "TASK": ["0"], "r²SCAN": ["0"]}, "charge_transition_levels": [{"charges": "0/−2", "eV": {"HSE06": 3.49, "HISS": 3.84, "TASK": 3.0, "r²SCAN": 2.88}, "against 4H-SiC": {"over the conduction edge": ["HSE06", "HISS", "TASK", "r²SCAN"]}, "in_HSE06": {"both_charges_can_be_the_lowest": true, "note": "The two charges differ in their bonds, so the distortion and any relaxation energy include that rebonding, which may have a barrier.", "from the edges of 4H-SiC, eV": {"over_valence": 3.49, "under_conduction": -0.36}, "from the edges of amorphous SiO₂, eV": {"over_valence": 5.71, "under_conduction": 1.76}, "eV in a cell of twice the area": 3.54}}], "charge_states": [{"charge": "0", "formation_energy_eV": {"HSE06": 6.96, "HISS": 7.42, "r²SCAN": 7.25}, "in_HSE06": {"net_spin_moment_mu_B": 0, "atoms": [{"atom": "C266", "bonds_angstrom": {"O226": 1.389, "O242": 1.39, "O257": 1.395, "O250": 1.396}, "bond_angles_degrees": [107.3, 107.4, 109.2, 110.2, 110.5, 112.2], "iao_charge": 0.81}], "new_bonds_angstrom": {"O226–C266": 1.39, "O242–C266": 1.39, "O250–C266": 1.4, "O257–C266": 1.39}, "largest_move_of_a_host_atom_angstrom": {"within 5 Å": 0.36, "beyond": 0.38}, "included_correction_for_periodic_images_eV": 0.0, "near_atoms_angstrom": {"C266": [0.0, 0.0, 0.0], "O226": [-1.28, -0.47, 0.27], "O242": [0.86, -1.09, 0.02], "O257": [0.01, 0.6, -1.26], "O250": [0.37, 0.97, 0.93], "Si170": [2.08, -1.44, 1.07], "Si166": [-2.73, 0.3, 0.27], "Si194": [1.65, 1.1, 1.97], "Si153": [-0.18, 1.07, -2.82], "O238": [2.75, 0.03, 1.36], "O220": [-2.53, 1.54, 1.26], "H162": [2.9, 0.72, -1.53], "O263": [1.42, -1.93, 2.47], "O251": [-3.18, 0.74, -1.22], "O228": [-1.85, -2.04, -2.29], "O215": [1.54, -2.21, -2.36], "O227": [1.26, 0.52, 3.43]}}, "change of HSE06's formation energy in a cell of twice the area, eV": 0.02}, {"charge": "−2", "formation_energy_eV": {"HSE06": 13.94, "HISS": 15.1, "r²SCAN": 13.01}, "in_HSE06": {"net_spin_moment_mu_B": 0, "atoms": [{"atom": "C266", "bonds_angstrom": {"O257": 1.457, "O226": 1.474, "O250": 1.49}, "bond_angles_degrees": [99.2, 102.6, 103.6], "iao_charge": 0.11}, {"atom": "C143", "bonds_angstrom": {"Si129": 1.784, "Si131": 1.789, "Si141": 1.796}, "bond_angles_degrees": [110.3, 111.6, 117.7], "iao_charge": -1.21, "iao_charge_in_the_clean_stack": -1.12}, {"atom": "Si169", "bonds_angstrom": {"O242": 1.592, "O249": 1.595, "O215": 1.61, "O230": 1.633}, "bond_angles_degrees": [101.6, 106.5, 107.2, 110.2, 110.3, 120.6], "iao_charge": 1.83, "iao_charge_in_the_clean_stack": 1.65}], "new_bonds_angstrom": {"Si169–O242": 1.59, "O226–C266": 1.47, "O250–C266": 1.49, "O257–C266": 1.46}, "broken_bonds_angstrom": {"C143–Si169": 3.02}, "largest_move_of_a_host_atom_angstrom": {"within 5 Å": 1.44, "beyond": 0.89}, "localised_orbitals": [{"eV": 3.49, "spin": "both", "filling": 1.0, "share_on_the_near_atoms": 0.97, "largest_shares": {"C266": 0.6, "O250": 0.11, "O257": 0.1}}], "included_correction_for_periodic_images_eV": 0.51, "near_atoms_angstrom": {"C266": [-0.06, -0.03, -0.28], "O250": [0.46, 0.86, 0.79], "O226": [-1.38, -0.44, 0.22], "O257": [-0.39, 0.97, -1.29], "Si194": [1.75, 0.73, 1.71], "Si166": [-2.79, 0.32, 0.24], "O238": [2.79, -0.47, 1.24], "Si153": [-0.26, 1.2, -2.86], "O242": [1.64, -2.65, 0.18], "H162": [2.85, 0.79, -1.55], "O220": [-2.67, 1.57, 1.26], "O215": [1.55, -2.01, -2.32], "O227": [1.33, 0.31, 3.24], "Si170": [2.52, -2.08, 1.35], "O228": [-1.93, -1.98, -2.32], "O251": [-3.35, 0.78, -1.24], "Si169": [1.3, -3.21, -1.27], "O263": [1.66, -2.28, 2.72], "O249": [-0.22, -3.69, -1.34], "O230": [2.22, -4.56, -1.32], "Si141": [1.24, 3.74, -4.07], "Si129": [-0.24, -3.87, -4.64], "C143": [1.27, -4.54, -3.98], "Si131": [2.82, -3.88, -4.6]}}, "change of HSE06's formation energy in a cell of twice the area, eV": 0.12}], "to_add_to_HSE06's_formation_energies_eV": {"with C from 4H-SiC that is in equilibrium with the element Si": 0.55, "with Si from amorphous SiO₂ that is in equilibrium with the element O": -8.58}, "charges_tried_and_not_held": {"HSE06": {"−1": "the charge or a change of bonds went elsewhere in the stack"}, "r²SCAN": {"+4": "a hole lay in the stack's own filled states, wholly or in part", "+3": "a hole lay in the stack's own filled states, wholly or in part", "+2": "a hole lay in the stack's own filled states, wholly or in part", "+1": "a hole lay in the stack's own filled states, wholly or in part", "−1": "the charge or a change of bonds went elsewhere in the stack"}}, "agreement_of_the_functionals": {"formation_energies_of_one_sign": "2 of 2"}, "run_times": ["r²SCAN relaxation in our DFT code (265 atoms): 40 s on 16 vCPUs (AMD EPYC).", "search of the defect's forms with the learned potential PET-MAD, 2 runs (265 atoms): 571 to 669 s each on 16 vCPUs (AMD EPYC, Intel Xeon).", "r²SCAN single point with a search for lower states in our DFT code (265 atoms): 95 s on 16 vCPUs (AMD EPYC).", "r²SCAN rough single points on the proposed forms in our DFT code, 6 runs (265 atoms): 65 to 120 s each on 16 vCPUs (AMD EPYC, AMD EPYC 9755, Intel Xeon).", "r²SCAN relaxation in our DFT code, 22 runs (265 atoms): 9 to 21 s each on one H100.", "relaxations with a learned potential, and not DFT, 4 runs (265 atoms): 7 to 17 s each on one shared H100.", "r²SCAN single point with a search for lower states in our DFT code, 2 runs (265 atoms): 11 to 12 s each on one H100.", "HSE06 relaxation in our DFT code (265 atoms): 244 s on 16 vCPUs (AMD EPYC).", "HSE06 single point with a search for lower states in our DFT code (265 atoms): 29 s on one H200.", "HSE06 relaxation in our DFT code, 7 runs (265 to 530 atoms): 13 to 37 s each on one H100.", "HSE06 single point with a search for lower states in our DFT code, 2 runs (265 atoms): 29 to 34 s each on one H100.", "HISS single point with a search for lower states in our DFT code, 3 runs (265 atoms): 44 to 60 s each on one H100.", "TASK single point with a search for lower states in our DFT code, 2 runs (265 atoms): 11 s each on one H100.", "TASK single point with a search for lower states in our DFT code (265 atoms): 78 s on 16 vCPUs (AMD EPYC)."]}